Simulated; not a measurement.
{"series": "dissociative adsorption, as the cover of the other sites changes (reaction: BH₃(g) → BH₂* + H*; crystal: Si; face: (001)-2×1; at the two atoms of one dimer (bare Si and bare Ge))", "what_changes": "the cover of the other sites", "about": "These values are gathered from the members' own records, and the series may have further members that aren't given here. A pair of members is compared in the methods that have both. The methods disagree on it if two put it in opposite orders, each by more than any stated margin, and it's otherwise too close to tell if one is within that margin. Signs are counted likewise. A percentage is null where the mean size is within the margin. Agreement between methods doesn't show that they're right.", "quantities": [{"quantity": "the barrier from the lowest earlier minimum on the surface to the saddle, in eV", "methods_and_checks": [{"for": ["H"], "about": "Plane-wave PAW DFT on slabs in the DFT code, with no zero-point terms. A learned potential proposed the structures, r²SCAN+rVV10 converged them, and any other method is a single point on those. This sort of step missed our check against measurements. Against 3 measured activation energies of hydrides' and HCl's sticking on Si(001) and Ge(001), with zero-point terms added and the lowest of our mechanisms for each, r²SCAN+rVV10 was off by 0.33 eV on average (98% of their mean size), and too low in each. On the same structures the error was 0.26 eV (77%) in HSE06-D3(BJ), 0.21 eV (62%) in rev-vdW-DF2, 0.19 eV (57%) in RPBE. An apparent activation energy of sticking is only a rough measure of the saddle's energy from the gas. RPBE has no dispersion term, so can put a state that dispersion binds, as it does a large adsorbed molecule, far too high. The methods' agreement is therefore also counted without it. A value “on a cluster” is a hybrid's on the slab, corrected to the named method on a cluster that is cut from it, and so isn't independent of that hybrid's."}, {"for": ["none"], "about": "Plane-wave PAW DFT on slabs in the DFT code, with no zero-point terms. A learned potential proposed the structures, r²SCAN+rVV10 converged them, and any other method is a single point on those. This sort of step missed our check against measurements. Against 3 measured activation energies of hydrides' and HCl's sticking on Si(001) and Ge(001), with zero-point terms added and the lowest of our mechanisms for each, r²SCAN+rVV10 was off by 0.33 eV on average (98% of their mean size), and too low in each. On the same structures the error was 0.26 eV (77%) in HSE06-D3(BJ), 0.21 eV (62%) in rev-vdW-DF2, 0.19 eV (57%) in RPBE. An apparent activation energy of sticking is only a rough measure of the saddle's energy from the gas. RPBE has no dispersion term, so can put a state that dispersion binds, as it does a large adsorbed molecule, far too high. The methods' agreement is therefore also counted without it."}], "members": [{"member": "H", "note": "Its own record lists a doubt.", "r²SCAN+rVV10": 0.07, "CCSD(T) on a cluster": 0.02, "HSE06-D3(BJ)": 0.07, "rev-vdW-DF2": 0.07, "RPBE": 0.08, "ωB97M-V": 0.02}, {"member": "none", "note": "Its own record lists a doubt. In its lowest product a fragment is also bonded to a further atom of the surface, and other members may have missed such a form.", "r²SCAN+rVV10": 0.11, "HSE06-D3(BJ)": 0.11, "rev-vdW-DF2": 0.11, "RPBE": 0.12}], "agreement": {"margin": 0.03, "all methods but CCSD(T) on a cluster and RPBE": {"on_each_member's_sign": {"agree": 1, "disagree": 0, "too_close_to_tell": 1}, "on_each_pair's_order": {"agree": 1, "disagree": 0}}, "all methods": {"on_each_member's_sign": {"agree": 1, "disagree": 0, "too_close_to_tell": 1}, "on_each_pair's_order": {"agree": 1, "disagree": 0}}, "HSE06-D3(BJ) against r²SCAN+rVV10": {"on_each_member's_sign": {"agree": 2, "disagree": 0}, "on_each_pair's_order": {"agree": 1, "disagree": 0}, "mean_difference": 0.0, "mean_absolute_difference_as_percent_of_the_mean_size": 0.0, "mean_absolute_difference_in_changes_between_members_as_percent_of_their_mean_size": 0.0}, "rev-vdW-DF2 against r²SCAN+rVV10": {"on_each_member's_sign": {"agree": 2, "disagree": 0}, "on_each_pair's_order": {"agree": 1, "disagree": 0}, "mean_difference": 0.0, "mean_absolute_difference_as_percent_of_the_mean_size": 0.0, "mean_absolute_difference_in_changes_between_members_as_percent_of_their_mean_size": 0.0}, "RPBE against r²SCAN+rVV10": {"on_each_member's_sign": {"agree": 2, "disagree": 0}, "on_each_pair's_order": {"agree": 1, "disagree": 0}, "mean_difference": 0.01, "mean_absolute_difference_as_percent_of_the_mean_size": 11.1, "mean_absolute_difference_in_changes_between_members_as_percent_of_their_mean_size": 0.0}}}, {"quantity": "the largest rise on the whole way from the reactants to the products, any desorption included, in eV", "methods_and_checks": [{"for": ["H"], "about": "Plane-wave PAW DFT on slabs in the DFT code, with no zero-point terms. A learned potential proposed the structures, r²SCAN+rVV10 converged them, and any other method is a single point on those. This sort of step missed our check against measurements. Against 3 measured activation energies of hydrides' and HCl's sticking on Si(001) and Ge(001), with zero-point terms added and the lowest of our mechanisms for each, r²SCAN+rVV10 was off by 0.33 eV on average (98% of their mean size), and too low in each. On the same structures the error was 0.26 eV (77%) in HSE06-D3(BJ), 0.21 eV (62%) in rev-vdW-DF2, 0.19 eV (57%) in RPBE. An apparent activation energy of sticking is only a rough measure of the saddle's energy from the gas. RPBE has no dispersion term, so can put a state that dispersion binds, as it does a large adsorbed molecule, far too high. The methods' agreement is therefore also counted without it. A value “on a cluster” is a hybrid's on the slab, corrected to the named method on a cluster that is cut from it, and so isn't independent of that hybrid's."}, {"for": ["none"], "about": "Plane-wave PAW DFT on slabs in the DFT code, with no zero-point terms. A learned potential proposed the structures, r²SCAN+rVV10 converged them, and any other method is a single point on those. This sort of step missed our check against measurements. Against 3 measured activation energies of hydrides' and HCl's sticking on Si(001) and Ge(001), with zero-point terms added and the lowest of our mechanisms for each, r²SCAN+rVV10 was off by 0.33 eV on average (98% of their mean size), and too low in each. On the same structures the error was 0.26 eV (77%) in HSE06-D3(BJ), 0.21 eV (62%) in rev-vdW-DF2, 0.19 eV (57%) in RPBE. An apparent activation energy of sticking is only a rough measure of the saddle's energy from the gas. RPBE has no dispersion term, so can put a state that dispersion binds, as it does a large adsorbed molecule, far too high. The methods' agreement is therefore also counted without it."}], "members": [{"member": "H", "note": "Its own record lists a doubt.", "r²SCAN+rVV10": 0.07, "CCSD(T) on a cluster": 0.02, "HSE06-D3(BJ)": 0.07, "rev-vdW-DF2": 0.07, "RPBE": 0.08, "ωB97M-V": 0.02}, {"member": "none", "note": "Its own record lists a doubt. In its lowest product a fragment is also bonded to a further atom of the surface, and other members may have missed such a form.", "r²SCAN+rVV10": 0.11, "HSE06-D3(BJ)": 0.11, "rev-vdW-DF2": 0.11, "RPBE": 0.12}], "agreement": {"margin": 0.03, "all methods but CCSD(T) on a cluster and RPBE": {"on_each_member's_sign": {"agree": 1, "disagree": 0, "too_close_to_tell": 1}, "on_each_pair's_order": {"agree": 1, "disagree": 0}}, "all methods": {"on_each_member's_sign": {"agree": 1, "disagree": 0, "too_close_to_tell": 1}, "on_each_pair's_order": {"agree": 1, "disagree": 0}}, "HSE06-D3(BJ) against r²SCAN+rVV10": {"on_each_member's_sign": {"agree": 2, "disagree": 0}, "on_each_pair's_order": {"agree": 1, "disagree": 0}, "mean_difference": 0.0, "mean_absolute_difference_as_percent_of_the_mean_size": 0.0, "mean_absolute_difference_in_changes_between_members_as_percent_of_their_mean_size": 0.0}, "rev-vdW-DF2 against r²SCAN+rVV10": {"on_each_member's_sign": {"agree": 2, "disagree": 0}, "on_each_pair's_order": {"agree": 1, "disagree": 0}, "mean_difference": 0.0, "mean_absolute_difference_as_percent_of_the_mean_size": 0.0, "mean_absolute_difference_in_changes_between_members_as_percent_of_their_mean_size": 0.0}, "RPBE against r²SCAN+rVV10": {"on_each_member's_sign": {"agree": 2, "disagree": 0}, "on_each_pair's_order": {"agree": 1, "disagree": 0}, "mean_difference": 0.01, "mean_absolute_difference_as_percent_of_the_mean_size": 11.1, "mean_absolute_difference_in_changes_between_members_as_percent_of_their_mean_size": 0.0}}}, {"quantity": "the saddle's energy from the gas, in eV", "methods_and_checks": [{"for": ["H"], "about": "Plane-wave PAW DFT on slabs in the DFT code, with no zero-point terms. A learned potential proposed the structures, r²SCAN+rVV10 converged them, and any other method is a single point on those. This sort of step missed our check against measurements. Against 3 measured activation energies of hydrides' and HCl's sticking on Si(001) and Ge(001), with zero-point terms added and the lowest of our mechanisms for each, r²SCAN+rVV10 was off by 0.33 eV on average (98% of their mean size), and too low in each. On the same structures the error was 0.26 eV (77%) in HSE06-D3(BJ), 0.21 eV (62%) in rev-vdW-DF2, 0.19 eV (57%) in RPBE. An apparent activation energy of sticking is only a rough measure of the saddle's energy from the gas. RPBE has no dispersion term, so can put a state that dispersion binds, as it does a large adsorbed molecule, far too high. The methods' agreement is therefore also counted without it. A value “on a cluster” is a hybrid's on the slab, corrected to the named method on a cluster that is cut from it, and so isn't independent of that hybrid's."}, {"for": ["none"], "about": "Plane-wave PAW DFT on slabs in the DFT code, with no zero-point terms. A learned potential proposed the structures, r²SCAN+rVV10 converged them, and any other method is a single point on those. This sort of step missed our check against measurements. Against 3 measured activation energies of hydrides' and HCl's sticking on Si(001) and Ge(001), with zero-point terms added and the lowest of our mechanisms for each, r²SCAN+rVV10 was off by 0.33 eV on average (98% of their mean size), and too low in each. On the same structures the error was 0.26 eV (77%) in HSE06-D3(BJ), 0.21 eV (62%) in rev-vdW-DF2, 0.19 eV (57%) in RPBE. An apparent activation energy of sticking is only a rough measure of the saddle's energy from the gas. RPBE has no dispersion term, so can put a state that dispersion binds, as it does a large adsorbed molecule, far too high. The methods' agreement is therefore also counted without it."}], "members": [{"member": "H", "note": "Its own record lists a doubt.", "r²SCAN+rVV10": -1.94, "CCSD(T) on a cluster": -1.85, "HSE06-D3(BJ)": -1.91, "rev-vdW-DF2": -1.66, "RPBE": -1.33, "ωB97M-V": -1.88}, {"member": "none", "note": "Its own record lists a doubt. In its lowest product a fragment is also bonded to a further atom of the surface, and other members may have missed such a form.", "r²SCAN+rVV10": -1.74, "HSE06-D3(BJ)": -1.69, "rev-vdW-DF2": -1.47, "RPBE": -1.14}], "agreement": {"margin": 0.03, "all methods but CCSD(T) on a cluster and RPBE": {"on_each_member's_sign": {"agree": 2, "disagree": 0}, "on_each_pair's_order": {"agree": 1, "disagree": 0}}, "all methods": {"on_each_member's_sign": {"agree": 2, "disagree": 0}, "on_each_pair's_order": {"agree": 1, "disagree": 0}}, "HSE06-D3(BJ) against r²SCAN+rVV10": {"on_each_member's_sign": {"agree": 2, "disagree": 0}, "on_each_pair's_order": {"agree": 1, "disagree": 0}, "mean_difference": 0.04, "mean_absolute_difference_as_percent_of_the_mean_size": 2.2, "mean_absolute_difference_in_changes_between_members_as_percent_of_their_mean_size": 10.0}, "rev-vdW-DF2 against r²SCAN+rVV10": {"on_each_member's_sign": {"agree": 2, "disagree": 0}, "on_each_pair's_order": {"agree": 1, "disagree": 0}, "mean_difference": 0.275, "mean_absolute_difference_as_percent_of_the_mean_size": 14.9, "mean_absolute_difference_in_changes_between_members_as_percent_of_their_mean_size": 5.0}, "RPBE against r²SCAN+rVV10": {"on_each_member's_sign": {"agree": 2, "disagree": 0}, "on_each_pair's_order": {"agree": 1, "disagree": 0}, "mean_difference": 0.605, "mean_absolute_difference_as_percent_of_the_mean_size": 32.9, "mean_absolute_difference_in_changes_between_members_as_percent_of_their_mean_size": 5.0}}}, {"quantity": "the adsorption energy, in eV", "methods_and_checks": [{"for": ["H"], "about": "Plane-wave PAW DFT on slabs in the DFT code, with no zero-point terms. A learned potential proposed the structures, r²SCAN+rVV10 converged them, and any other method is a single point on those. This sort of step missed our check against measurements. Against 3 measured activation energies of hydrides' and HCl's sticking on Si(001) and Ge(001), with zero-point terms added and the lowest of our mechanisms for each, r²SCAN+rVV10 was off by 0.33 eV on average (98% of their mean size), and too low in each. On the same structures the error was 0.26 eV (77%) in HSE06-D3(BJ), 0.21 eV (62%) in rev-vdW-DF2, 0.19 eV (57%) in RPBE. An apparent activation energy of sticking is only a rough measure of the saddle's energy from the gas. RPBE has no dispersion term, so can put a state that dispersion binds, as it does a large adsorbed molecule, far too high. The methods' agreement is therefore also counted without it. A value “on a cluster” is a hybrid's on the slab, corrected to the named method on a cluster that is cut from it, and so isn't independent of that hybrid's."}, {"for": ["none"], "about": "Plane-wave PAW DFT on slabs in the DFT code, with no zero-point terms. A learned potential proposed the structures, r²SCAN+rVV10 converged them, and any other method is a single point on those. This sort of step missed our check against measurements. Against 3 measured activation energies of hydrides' and HCl's sticking on Si(001) and Ge(001), with zero-point terms added and the lowest of our mechanisms for each, r²SCAN+rVV10 was off by 0.33 eV on average (98% of their mean size), and too low in each. On the same structures the error was 0.26 eV (77%) in HSE06-D3(BJ), 0.21 eV (62%) in rev-vdW-DF2, 0.19 eV (57%) in RPBE. An apparent activation energy of sticking is only a rough measure of the saddle's energy from the gas. RPBE has no dispersion term, so can put a state that dispersion binds, as it does a large adsorbed molecule, far too high. The methods' agreement is therefore also counted without it."}], "members": [{"member": "H", "note": "Its own record lists a doubt.", "r²SCAN+rVV10": -2.01, "CCSD(T) on a cluster": -1.86, "HSE06-D3(BJ)": -1.99, "rev-vdW-DF2": -1.74, "RPBE": -1.41, "ωB97M-V": -1.89}, {"member": "none", "note": "Its own record lists a doubt. In its lowest product a fragment is also bonded to a further atom of the surface, and other members may have missed such a form.", "r²SCAN+rVV10": -1.85, "HSE06-D3(BJ)": -1.8, "rev-vdW-DF2": -1.58, "RPBE": -1.26}], "agreement": {"margin": 0.03, "all methods but CCSD(T) on a cluster and RPBE": {"on_each_member's_sign": {"agree": 2, "disagree": 0}, "on_each_pair's_order": {"agree": 1, "disagree": 0}}, "all methods": {"on_each_member's_sign": {"agree": 2, "disagree": 0}, "on_each_pair's_order": {"agree": 1, "disagree": 0}}, "HSE06-D3(BJ) against r²SCAN+rVV10": {"on_each_member's_sign": {"agree": 2, "disagree": 0}, "on_each_pair's_order": {"agree": 1, "disagree": 0}, "mean_difference": 0.035, "mean_absolute_difference_as_percent_of_the_mean_size": 1.8, "mean_absolute_difference_in_changes_between_members_as_percent_of_their_mean_size": 18.8}, "rev-vdW-DF2 against r²SCAN+rVV10": {"on_each_member's_sign": {"agree": 2, "disagree": 0}, "on_each_pair's_order": {"agree": 1, "disagree": 0}, "mean_difference": 0.27, "mean_absolute_difference_as_percent_of_the_mean_size": 14.0, "mean_absolute_difference_in_changes_between_members_as_percent_of_their_mean_size": 0.0}, "RPBE against r²SCAN+rVV10": {"on_each_member's_sign": {"agree": 2, "disagree": 0}, "on_each_pair's_order": {"agree": 1, "disagree": 0}, "mean_difference": 0.595, "mean_absolute_difference_as_percent_of_the_mean_size": 30.8, "mean_absolute_difference_in_changes_between_members_as_percent_of_their_mean_size": 6.2}}}, {"quantity": "the reaction energy, in eV", "methods_and_checks": [{"for": ["H"], "about": "Plane-wave PAW DFT on slabs in the DFT code, with no zero-point terms. A learned potential proposed the structures, r²SCAN+rVV10 converged them, and any other method is a single point on those. This sort of step missed our check against measurements. Against 3 measured activation energies of hydrides' and HCl's sticking on Si(001) and Ge(001), with zero-point terms added and the lowest of our mechanisms for each, r²SCAN+rVV10 was off by 0.33 eV on average (98% of their mean size), and too low in each. On the same structures the error was 0.26 eV (77%) in HSE06-D3(BJ), 0.21 eV (62%) in rev-vdW-DF2, 0.19 eV (57%) in RPBE. An apparent activation energy of sticking is only a rough measure of the saddle's energy from the gas. RPBE has no dispersion term, so can put a state that dispersion binds, as it does a large adsorbed molecule, far too high. The methods' agreement is therefore also counted without it. A value “on a cluster” is a hybrid's on the slab, corrected to the named method on a cluster that is cut from it, and so isn't independent of that hybrid's."}, {"for": ["none"], "about": "Plane-wave PAW DFT on slabs in the DFT code, with no zero-point terms. A learned potential proposed the structures, r²SCAN+rVV10 converged them, and any other method is a single point on those. This sort of step missed our check against measurements. Against 3 measured activation energies of hydrides' and HCl's sticking on Si(001) and Ge(001), with zero-point terms added and the lowest of our mechanisms for each, r²SCAN+rVV10 was off by 0.33 eV on average (98% of their mean size), and too low in each. On the same structures the error was 0.26 eV (77%) in HSE06-D3(BJ), 0.21 eV (62%) in rev-vdW-DF2, 0.19 eV (57%) in RPBE. An apparent activation energy of sticking is only a rough measure of the saddle's energy from the gas. RPBE has no dispersion term, so can put a state that dispersion binds, as it does a large adsorbed molecule, far too high. The methods' agreement is therefore also counted without it."}], "members": [{"member": "H", "note": "Its own record lists a doubt.", "r²SCAN+rVV10": -2.19, "CCSD(T) on a cluster": -2.03, "HSE06-D3(BJ)": -2.18, "rev-vdW-DF2": -1.98, "RPBE": -1.6, "ωB97M-V": -2.09}, {"member": "none", "note": "Its own record lists a doubt. In its lowest product a fragment is also bonded to a further atom of the surface, and other members may have missed such a form.", "r²SCAN+rVV10": -2.19, "HSE06-D3(BJ)": -2.1, "rev-vdW-DF2": -1.93, "RPBE": -1.52}], "agreement": {"margin": 0.03, "all methods but CCSD(T) on a cluster and RPBE": {"on_each_member's_sign": {"agree": 2, "disagree": 0}, "on_each_pair's_order": {"agree": 0, "disagree": 0, "too_close_to_tell": 1}}, "all methods": {"on_each_member's_sign": {"agree": 2, "disagree": 0}, "on_each_pair's_order": {"agree": 0, "disagree": 0, "too_close_to_tell": 1}}, "HSE06-D3(BJ) against r²SCAN+rVV10": {"on_each_member's_sign": {"agree": 2, "disagree": 0}, "on_each_pair's_order": {"agree": 0, "disagree": 0, "too_close_to_tell": 1}, "mean_difference": 0.05, "mean_absolute_difference_as_percent_of_the_mean_size": 2.3, "mean_absolute_difference_in_changes_between_members_as_percent_of_their_mean_size": null}, "rev-vdW-DF2 against r²SCAN+rVV10": {"on_each_member's_sign": {"agree": 2, "disagree": 0}, "on_each_pair's_order": {"agree": 0, "disagree": 0, "too_close_to_tell": 1}, "mean_difference": 0.235, "mean_absolute_difference_as_percent_of_the_mean_size": 10.7, "mean_absolute_difference_in_changes_between_members_as_percent_of_their_mean_size": null}, "RPBE against r²SCAN+rVV10": {"on_each_member's_sign": {"agree": 2, "disagree": 0}, "on_each_pair's_order": {"agree": 0, "disagree": 0, "too_close_to_tell": 1}, "mean_difference": 0.63, "mean_absolute_difference_as_percent_of_the_mean_size": 28.8, "mean_absolute_difference_in_changes_between_members_as_percent_of_their_mean_size": null}}}]}